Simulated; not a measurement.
{"formula": "Sb2AsS2", "space_group": "C2/m", "property": "pair of antisites", "of": {"defect": "As and Sb on each other's sites", "charge": 0}, "method": {"name": "r²SCAN+rVV10 supercell, relaxed in a fixed cell", "program": "dft", "known_error": "It wasn't checked against measurement; in seven tests a larger cell changed it by up to 0.34 eV, and may change it by more where the two atoms aren't neighbours or leave their sites."}, "notes": ["Two nearby atoms of unlike elements, from among As and Sb, were exchanged in a supercell of 60 atoms that repeats every 10.9 Å, and all atoms were relaxed in the fixed cell.", "Only the neutral defect was calculated, though in a crystal with a gap a charged one may cost less.", "An element's sites are numbered in the order in which the structure lists them.", "The values leave out spin–orbit coupling."], "caution": "The crystal's structure or ground state is in some doubt; see the notes after the results.", "values": {"energy_to_exchange_two_nearby_atoms_eV": 0.29}, "structure": {"cell": {"a": 10.886, "b": 3.95, "c": 12.747, "beta": 116.44}, "sites": [["Sb", "4i", 0.0499, 0, 0.3301], ["Sb", "4i", 0.1909, 0, 0.1011], ["As", "4i", 0.3949, 0, 0.5117], ["S", "4i", 0.2037, 0, 0.7369], ["S", "4i", 0.3996, 0, 0.0747]], "relaxed_in": "r²SCAN+rVV10", "starting_structure": "a measured one from the Crystallography Open Database"}, "ground_state": {"method": "r²SCAN+rVV10", "program": "dft", "energy_above_hull_meV_per_atom": 0, "magnetic_order": "none"}, "notes_on_the_results": {"notes": ["The cheapest pair is As–Sb1 (2.69 Å), whose exchange takes 0.29 eV.", "The mean distance to the atoms that were nearest to each site goes from 2.61 to 2.73 Å with Sb on As's site (1 Sb and 2 As, which end at 2.61 to 2.87 Å) and from 2.63 to 2.49 Å with As on Sb1's site (1 Sb, 1 As and 1 S, which end at 2.27 to 2.70 Å).", "The crystal's gap in r²SCAN+rVV10 is 0.35 eV, and the swap leaves no level deep in it, and no free electrons or holes.", "A learned potential (PET-OMat) gave DFT its first guesses, and found no other low minimum by pushing the atoms around this pair, leaving aside any in which it goes back. Also relaxed: As–Sb2 (4.69 Å), 0.44 eV higher; As–Sb2 (4.99 Å), 0.44 eV higher.", "The remaining notes are on the crystal's structure and ground state.", "In r²SCAN+rVV10, a gap as narrow as this crystal's is often half the real one, or less."]}, "run_times": {"this_property": ["The learned potential PET-OMat, relaxations of a supercell with an antisite pair (60 atoms, 3 defect positions): 22 s on 16 vCPUs (AMD EPYC).", "r²SCAN+rVV10 relaxation in a fixed cell, 4 runs (60 atoms, 6 k-points): from 2.4 min (3 steps) to 5.7 min (9 steps) on 16 vCPUs (AMD EPYC), summing to 16 min.", "r²SCAN+rVV10 single point, 8 runs: from 15 s (10 atoms, 216 k-points) to 6.3 min (60 atoms, 6 k-points, spin-polarised) on 16 vCPUs, summing to 25 min.", "r²SCAN+rVV10 single point (10 atoms, 36 k-points): 15 s on 4 vCPUs (AMD EPYC).", "Together these used 11 vCPU-hours.", "Its runs, timed or not, include those on the perfect crystal."]}}